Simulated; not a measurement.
{"formula": "SrCu4AsP2", "space_group": "P4/mmm", "property": "electric field gradients and quadrupole couplings", "method": {"name": "r²SCAN", "program": "dft", "known_error": "In our tests on 74 crystals, 83 quadrupole couplings of various elements lay typically 10% from the measured ones, and within 25% four times in five, though small ones can be far off."}, "notes": ["The gradients are for atoms at rest. Vzz is the tensor's principal value of largest size. A coupling is the size of eQVzz/h, for the isotope's tabulated quadrupole moment Q (Stone, IAEA, INDC(NDS)-0833, 2021)."], "caution": "Some of these results are doubtful; see the notes after them.", "structure": {"cell": {"a": 4.116, "c": 7.545}, "sites": [["Sr", "1a", 0, 0, 0], ["Cu", "4i", 0, 0.5, 0.3162], ["As", "1b", 0, 0, 0.5], ["P", "2h", 0.5, 0.5, 0.1553]], "relaxed_in": "r²SCAN", "starting_structure": "a calculated one from the Alexandria database"}, "values": {"sites": {"Sr": {"Vzz_1e21_V_per_m2": -0.26, "asymmetry": 0.0, "isotope": "87Sr", "quadrupole_coupling_size_MHz": 1.95, "highest_NQR_line_MHz": 0.325}, "Cu": {"Vzz_1e21_V_per_m2": -0.43, "asymmetry": 0.34, "Vzz_axis": "at right angles to c", "isotope": "63Cu", "quadrupole_coupling_size_MHz": 2.27, "highest_NQR_line_MHz": 1.16}, "As": {"Vzz_1e21_V_per_m2": null}, "P": {"Vzz_1e21_V_per_m2": 8.89, "asymmetry": 0.0}}}, "ground_state": {"method": "r²SCAN", "program": "dft", "energy_above_hull_meV_per_atom": 29, "magnetic_order": "none"}, "notes_on_the_results": {"notes": ["In 10²¹ V/m², Vzz comes out as −0.27 (asymmetry 0.00) at As. That isn't given as a value, since it changes much with the k-points.", "At Cu, a coarser mesh of k-points changes the gradient by 8%.", "By Löwdin's projections, Cu's d orbitals hold 9.75 electrons, and dxy + dx²−y² − (dxz + dyz)/2 − dz² is −0.01, with z along the axis of Vzz. These counts move charge from anions to cations, so they compare only between sites with like neighbours, and to about 0.03 electron. A positive imbalance makes Vzz more positive, but uneven p orbitals, which aren't counted, often outweigh it.", "At Sr and P, a coarser mesh of k-points may change the gradient by up to a quarter, or by 0.04 × 10²¹ V/m² where it is small."]}, "run_times": {"this_property": ["r²SCAN single point with electric field gradients (8 atoms, 3,150 k-points): 16 s on 16 vCPUs (AMD EPYC).", "r²SCAN single point with electric field gradients (8 atoms, 1,440 k-points): 28 s on 4 vCPUs (AMD EPYC).", "r²SCAN single point (8 atoms, 720 k-points): 26 s on 4 vCPUs (AMD EPYC).", "Together these used 7.9 vCPU-minutes."]}}